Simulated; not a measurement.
{"property": "core-level binding energies and their shifts (XPS)", "surface": "amorphous InGaZnO₄ with 6.9 OH per nm²", "species": "RuCp2 (bis(cyclopentadienyl)ruthenium), adsorbed whole. No atom of it is within bonding distance of the surface, and it has no ordinary hydrogen bond.", "structure_from": "r²SCAN+rVV10 in our DFT code relaxed it, after a search with a learned potential. It's the lowest structure found in which the adsorbate stays whole, and its reactions, which may lead lower, weren't searched for. In that functional it lies at -0.99 eV from the clean slab and the free adsorbate.", "series": ["Core levels after adsorption of compounds of Ru on amorphous InGaZnO₄ with 6.9 OH per nm², changing the ligands", "Core levels after adsorption of the compounds MCp2 on amorphous InGaZnO₄ with 6.9 OH per nm², changing the central atom M", "Core levels after adsorption of RuCp2 on hydroxylated amorphous oxides, changing the oxide"], "slab": "The slab was cut from a glass that the learned potential PET-MAD-S 1.6 quenched from the melt, and that r²SCAN+rVV10 relaxed to zero stress. Its lower part is held, and carries three split water molecules. That potential placed the water, and annealed the slab, and r²SCAN+rVV10 then chose among several forms. Here its cell has 55 O, 12 Zn, 12 In, 12 Ga, 24 H, Ru and 10 C in all, on 1.16 nm², which makes 0.86 of the added species per nm². This is one patch of 1.2 nm² of one glass, whose sites differ from each other and from other patches'. The clean face is metastable, as a rearranged form of a slab of 105 atoms lies about 0.4 eV lower in r²SCAN+rVV10.", "definition": "A binding energy is the energy that takes one electron out of that atom's core shell, with the other electrons relaxed and the nuclei held, as in the main line of an X-ray photoelectron spectrum (XPS). It counts from the clean face's vacuum level, with the substrate's own lines held where they are on the clean face, as spectra are aligned in practice. A measured spectrum counts from the sample's Fermi level, and so lies several eV lower, so it's the distances between the lines here, the substrate's included, that compare with one. A shift is this line less the other, so that a positive one is a higher binding energy. Its initial-state part is the change in the depth of the shell's Kohn–Sham level without a hole, and its final-state part is the rest, which is negative where the hole is better screened. Satellites, multiplets and vibrations are left out.", "method": "Plane-wave PAW DFT in VASP 6.6.1, in r²SCAN, HSE06 and PBEsol, all on that one structure, with a cutoff of 450 eV, real-space projectors, Gaussian smearing of 0.05 eV, the Γ point, and the Coulomb kernel cut off across the vacuum. The PAW files are O, Zn, In_d, Ga_d, H, Ru and C. Each energy is the difference of two self-consistent total energies, with and without the hole (ΔSCF). The hole is spherical and has no spin, and the rest of the core is frozen. The runs have no spin. The electron leaves the slab. Our own classical correction turns the thin slab, with a hole in every cell, into a thick solid with one hole. It treats the hole as a charge in a layered dielectric (after Komsa and Pasquarello, Phys. Rev. Lett. 110, 095505, 2013), whose permittivity is the slab's own answer to a field in r²SCAN. With a hole the bands' fillings are held, with few or no empty bands, so VASP's warnings of too few bands and of their order are expected. The energy is minimised until a step gains under 3 meV, or for at most 16 steps (twice, if those still gain over 30), in PBEsol from the ground state's orbitals, and then in each other functional from the last one's. That aims at the state which grows out of the ground state, though where the hole pulls an empty level down, electrons can drift into it. Charges are Bader's, from critic2, and count the hole's own. They're only a rough guide to a shift, since a hole makes its atom's basin swell, and the border between two atoms of one element moves easily. So a species' gain of Bader electrons overstates what the hole draws from the slab, most of all where its atom is bonded to the surface. A bond here is a distance within about 0.4 Å of the sum of two covalent radii.", "scale": "The calculation gives only differences, so each functional is made to match one measured line of each element, which no shift depends on: Ru 3d5/2 at 280 eV from the Fermi level in ruthenium (as given by the X-Ray Data Booklet), with HSE06 made to match r²SCAN on RuCp2 gas instead; C 1s at 290.84 eV in CH4 gas (as given by Wang and Chong, 2025); Ga 2p3/2 at 1116.4 eV from the Fermi level in gallium (as given by the X-Ray Data Booklet), with HSE06 made to match r²SCAN on GaMe3 gas instead; In 3d5/2 at 443.9 eV from the Fermi level in indium (as given by the X-Ray Data Booklet), with HSE06 made to match r²SCAN on InMe3 gas instead; O 1s at 539.9 eV in H2O gas (as given by Ozaki et al., 2016); Zn 2p3/2 at 1021.8 eV from the Fermi level in zinc (as given by the X-Ray Data Booklet), with HSE06 made to match r²SCAN on ZnMe2 gas instead. ", "known_errors": "Our lab check was on OH, water and small molecules on oxides, half of them on TiO₂. r²SCAN missed 14 measured shifts between two lines of one element in one sample by 0.30 eV on average, or 11% of their mean size (HSE06 by 0.31 eV and PBEsol by 0.29 eV), and by 1.1 at most, and had the right sign in 14 of the 14 of 0.2 eV or more. It missed 4 distances between lines of unlike elements by 0.34 eV on average, or 0.16% (HSE06 by 0.26 eV and PBEsol by 0.53 eV), and by 0.5 at most. That met our own marks. It had no case like this one, with such a species on this sort of substrate, so these values' errors may be larger. A transition metal's own line in a compound is less sure: r²SCAN missed 6 measured shifts of Ti, Cr, Fe and Co between gases by 0.45 eV on average, or 18% (HSE06 by 0.30 eV). The scale of Ru, Ga, In and Zn is set in a metallic crystal, and carries over to other materials less well. On such scales r²SCAN's binding energies of gases were off from measurements by -0.1 to +0.1 eV for Sn, -1.2 to -0.3 eV for Ti, -1.1 to -0.3 eV for Cr, +0.3 to +0.4 eV for Fe and +0.2 to +0.9 eV for Co (at most 0.3%), and no other element was tested. A distance between such a line and another element's has that error too, and shifts between like compounds should be surer. On the molecules by which we chose the PAW files, r²SCAN's shifts differed on average from those of all-electron PySCF, whose whole core relaxes, by 0.34 eV for Ru (5%; 3 molecules; 0.07 eV in the final-state part alone), 0.05 eV for C (1%; 10 molecules; 0.03 eV in the final-state part alone), 0.04 eV for Ga (2%; 4 molecules; 0.29 eV in the final-state part alone), 0.04 eV for In (2%; 3 molecules; 0.08 eV in the final-state part alone), 0.03 eV for O (2%; 8 molecules; 0.05 eV in the final-state part alone) and 0.14 eV for Zn (6%; 3 molecules; 0.29 eV in the final-state part alone). In tests on a few insulators and semiconductors, a line moved by 0.03 eV on average and 0.16 at most with the holes twice as far apart, at the same coverage (21 holes, in PBEsol); by 0.03 eV on average and 0.10 at most with a thicker slab (9 holes, in PBEsol); by 0.01 eV on average and 0.08 at most with a finer k-mesh (15 holes, in PBEsol); by 0.03 eV on average and 0.13 at most with a cutoff of 600 eV and exact projectors (9 holes, in r²SCAN). Between our thin slabs of one compound, the distance of the substrate's own lines from each other varies by up to about 0.4 eV (0.7 in SrTiO₃). No shift of a surface species from a free molecule was checked against measurements, and such a one also has the error of the face's vacuum level. The lines are for this coverage, and include the field of the species in the other cells. In three PBEsol tests outside metals, a quarter of the coverage moved a line by 0.14 to 0.37 eV, or 14 to 27% of the species' change to the vacuum level. A line also depends on its structure: bonds 0.02 Å shorter moved one molecule's Hf 4f by 0.22 eV.", "substrate": {"about": "Its own lines are of a hole on one atom near the clean slab's middle, which is only 5 Å under its outermost atoms, moved by their initial-state shifts to the mean of that element's atoms there.", "binding_energy_eV": {"In 3d5/2": {"r²SCAN": 448.97, "HSE06": 449.05, "PBEsol": 448.82}, "Ga 2p3/2": {"r²SCAN": 1121.72, "HSE06": 1121.84, "PBEsol": 1121.49}, "Zn 2p3/2": {"r²SCAN": 1025.85, "HSE06": 1025.97, "PBEsol": 1025.75}, "O 1s": {"r²SCAN": 534.55, "HSE06": 534.54, "PBEsol": 534.64}}, "standard_deviation_of_those_atoms'_levels_in_r²SCAN_eV": {"In": 0.35, "Ga": 0.36, "Zn": 0.21, "O": 0.43}, "electronic_permittivity_in_the_slab's_middle_in_r²SCAN": 4.0, "change_of_the_vacuum_level_from_the_clean_face's_in_r²SCAN_eV": -0.31}, "lines": [{"line": "Ru 3d5/2", "atom": "Ru1", "which_is": "Ru in RuCp2 (which has no bond to the surface), bonded to 10 C", "atoms_like_it_with_itself": 1, "bond_lengths_ang": {"C": "2.17 to 2.20"}, "height_over_the_clean_face's_outermost_heavy_atom_ang": 1.9, "binding_energy_eV": {"r²SCAN": 285.36, "HSE06": 285.39, "PBEsol": 285.23}, "shifts": [{"from": "free RuCp2's Ru bonded to 10 C", "eV": {"r²SCAN": -0.41, "HSE06": -0.38, "PBEsol": -0.48}, "initial-state_part_in_r²SCAN_eV": 0.47, "final-state_part_in_r²SCAN_eV": -0.88}], "in_r²SCAN": {"bader_charge_without_and_with_the_hole_e": [0.57, 0.36], "species'_gain_of_bader_electrons_with_the_hole": 0.08, "correction_for_the_hole's_images_already_included_eV": 3.23}}, {"line": "C 1s", "atom": "C2", "which_is": "C in RuCp2 (which has no bond to the surface), bonded to H, 2 C and Ru", "atoms_like_it_with_itself": 10, "bond_lengths_ang": {"H": [1.08], "C": [1.43, 1.43], "Ru": [2.18]}, "height_over_the_clean_face's_outermost_heavy_atom_ang": 3.2, "binding_energy_eV": {"r²SCAN": 289.6, "HSE06": 289.71, "PBEsol": 289.66}, "shifts": [{"from": "free RuCp2's C bonded to H, 2 C and Ru", "eV": {"r²SCAN": -0.49, "HSE06": -0.46, "PBEsol": -0.55}, "initial-state_part_in_r²SCAN_eV": 0.32, "final-state_part_in_r²SCAN_eV": -0.81}], "in_r²SCAN": {"bader_charge_without_and_with_the_hole_e": [-0.15, -1.18], "species'_gain_of_bader_electrons_with_the_hole": 0.07, "range_of_the_like_atoms'_initial-state_shifts_from_this_one_eV": [-0.21, 0.14], "correction_for_the_hole's_images_already_included_eV": 3.3}}], "agreement_of_the_functionals": {"shifts_whose_sign_they_agree_on": 2, "shifts_whose_sign_they_disagree_on": 0, "their_mean_span": "0.10 eV, or 22% of the shifts' mean size"}, "structure": {"about": "In Å, with z along the outward normal. The atoms with lines are numbered, and the rest of the species and the slab's nearest atoms follow.", "cell_ang": [[10.829, 0.0, 0.0], [0.318, 10.751, 0.0], [0.0, 0.0, 27.0]], "atoms": ["Ru1 0.00 0.00 0.00", "C2 -1.30 1.13 1.32", "C -0.50 -1.80 -1.13", "C -0.32 -2.14 0.24", "C 1.02 -1.82 0.61", "C 1.68 -1.28 -0.54", "C 0.74 -1.26 -1.62", "H -1.41 -1.94 -1.70", "H -1.07 -2.58 0.89", "H 1.46 -1.96 1.58", "H 2.70 -0.94 -0.59", "H 0.97 -0.94 -2.63", "C -1.53 1.57 -0.02", "C -0.31 2.11 -0.52", "C 0.67 2.02 0.51", "C 0.06 1.41 1.65", "H -2.03 0.68 1.98", "H -2.47 1.53 -0.56", "H -0.14 2.55 -1.49", "H 1.69 2.35 0.41", "H 0.54 1.20 2.59", "H 0.65 -3.65 -1.81", "O 1.54 0.35 -4.44", "O -3.63 -1.90 -2.42", "H -1.00 0.49 -2.32", "O -4.21 1.65 -2.24", "O 1.74 -7.16 -1.88", "H -4.83 1.61 -1.50", "H 1.27 -6.31 -1.80", "O 2.34 -2.55 -4.37", "H -6.98 -3.40 -1.44", "O -1.44 0.63 -3.19", "Ga -0.33 0.66 -4.69", "H -1.99 -4.60 -2.87", "H -4.41 -2.14 -1.90", "O 0.76 -4.44 -2.34", "In 1.47 -1.33 -5.86", "In -3.52 0.00 -3.35", "O -0.60 -0.93 -5.58", "O -6.29 -3.31 -2.11", "Ga 3.34 0.77 -4.46", "Zn -3.48 -3.04 -4.27", "O -2.46 -4.64 -3.72", "Ga 1.66 -4.18 -3.89"]}, "run_times": ["the ground state of a slab in VASP, in PBEsol and then r²SCAN and then HSE06, with its answer to a field (126 atoms): 2,120 s on 16 vCPUs (Intel Xeon).", "a core hole of a slab in VASP, in PBEsol and then r²SCAN and then HSE06, 2 runs (126 atoms): 1,056 to 1,101 s each on 16 vCPUs (Intel Xeon)."]}